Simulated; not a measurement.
{"formula": "SrFeF6", "space_group": "P-1", "property": "relaxed structure and formation energy", "method": {"name": "r²SCAN+U (U = 2.5 eV on Fe)", "program": "dft", "known_error": "On oxides and halides with a U in our tests, it missed measured formation enthalpies by 0.03 eV per atom and volumes by 1% on average. Its competing phases and elements may have used any of our builds. Put on one zero, their energies agreed within 0.13 meV per atom in nine of ten, but about one magnetic run in fifty ended in another state."}, "notes": ["DFT took every step of the relaxation. No distortion of lower symmetry was looked for, except any that an order of spins or orbitals brings, so the crystal may be unstable against one.", "The hull is built from a list of measured and predicted phases of these elements, in the same method. Most of those were relaxed by a learned potential and then loosely by DFT, which in a few left the potential's cell as it was.", "The energies of the metals with a U, and of O₂, F₂ and Cl₂, each have a shift that is fitted to measured formation enthalpies.", "In our tests on fluorides of Cr and Co, the method favoured the metal's higher valence by about 0.2 eV per metal atom, which bears on the energy above the hull.", "A label such as F1 counts that element's sites, in the structure's order.", "The formation energy is relative to fcc Sr (ferromagnetic in r²SCAN, unlike the real metal; the moments lower that metal by about 8 meV per Sr atom), Fe's fitted energy and F₂'s fitted energy.", "In our tests on five chlorides and bromides, the gap in r²SCAN with a U was up to 1.5 eV too narrow. We have tested no fluoride, whose gap may be several eV too narrow.", "r²SCAN+U can choose the wrong magnetic order, or give one to a crystal that really has none."], "caution": "Some of these results are doubtful; see the notes after them.", "values": {"formation_energy_eV_per_atom": -2.949, "energy_above_hull_meV_per_atom": 0, "band_gap_eV": 0.49, "gap_is_direct": false, "least_direct_gap_eV": 0.6, "density_g_per_cm3": 4.24, "volume_Å3_per_atom": 12.59, "magnetic_order": "ferromagnetic", "kind_of_order_is_decided_in_this_method": false, "net_moment_μB_per_formula_unit": 4.0, "dimensions_of_bonding": 3, "is_polar": false, "nearest_neighbours_Å": {"Fe–F": 1.76, "Sr–F": 2.56}, "neighbours": {"Sr": "12 F at 2.56 to 2.97 Å", "Fe": "6 F (2 at 1.76, 2 at 1.83 and 2 at 1.92 Å) [FeF₆ octahedron, angles 85 to 95°]", "F1": "1 Fe at 1.83 Å and 2 Sr at 2.60 and 2.75 Å", "F2": "1 Fe at 1.76 Å and 2 Sr at 2.72 and 2.97 Å", "F3": "1 Fe at 1.92 Å and 2 Sr at 2.56 and 2.67 Å"}, "shortest_distances_of_other_pairs_Å": {"Sr–Fe": 3.41}, "lowest_mixture_of_other_formulas": [{"formula": "SrFe2F10", "space_group": "Fmm2", "share_of_atoms": 0.812, "formation_energy_eV_per_atom": -2.627, "structure_is_by_analogy": true}, {"formula": "SrF2", "space_group": "Fm-3m", "share_of_atoms": 0.188, "formation_energy_eV_per_atom": -4.254, "structure_is_from": "the Materials Project"}], "energy_above_that_mixture_meV_per_atom": -16}, "structure": {"cell": {"a": 4.496, "b": 4.64, "c": 5.033, "alpha": 98.95, "beta": 100.94, "gamma": 96.53}, "sites": [["Sr", "1a", 0, 0, 0], ["Fe", "1h", 0.5, 0.5, 0.5], ["F", "2i", 0.1837, 0.5812, 0.2473], ["F", "2i", 0.2516, 0.1957, 0.5422], ["F", "2i", 0.4163, 0.7575, 0.8063]], "relaxed_in": "r²SCAN+U (U = 2.5 eV on Fe)", "before_relaxation": {"source": "a guess, made by putting other elements into a structure that a learned potential had relaxed, and scaling its cell", "space_group": "R-3", "cell": {"a": 5.746, "c": 14.981}, "sites": [["Sr", "3a", 0, 0, 0], ["Fe", "3b", 0, 0, 0.5], ["F", "18f", 0.0375, 0.2802, 0.5717]]}}, "notes_on_the_results": {"notes": ["Another state ties with parallel spins, which are shown by convention.", "The crystal's relaxation began in space group R-3 with 8 atoms in the primitive cell, and didn't keep that symmetry.", "Through its 12 F, Sr shares faces with 2 Fe, edges with 6 Sr, and corners with 6 Fe. Through its 6 F, Fe shares faces with 2 Sr, and corners with 6 Sr.", "Another structure of this formula, one built by analogy with a form of SrNiF₆, in space group C2/m, lies 2 meV per atom above the crystal, which counts as a tie, and has nearly the same volume.", "The magnetic order is undecided, since the lowest states are too close to rank with confidence.", "Occupations of the d shells' natural orbitals, out of 1 for each spin, with U = 2.5 eV on Fe: Fe, majority 0.99 × 4, 0.60 and minority 0.33, 0.28, 0.15, 0.14, 0.13.", "The electrons with a U may settle in several states, and this is the lowest that a search found in this cell.", "The band gap is indirect, from a point near k = (0.23, 0.23, 0.29) to the zone-boundary point k = (0.5, 0.5, −0.5). Both edges of the gap belong to the majority spin. The least direct gap within one spin lies at the zone-boundary point k = (0.5, −0.5, 0). Here k is in the reciprocal axes of the conventional cell."]}, "run_times": {"relaxation_and_ground_state": ["The learned potential PET-OMat, first guess at the structure, which DFT may not use (8 atoms): 12 s on 4 vCPUs (AMD EPYC).", "r²SCAN+U single point, 7 runs (8 atoms, spin-polarised): from 11 s (4×4×4 k-mesh) to 50 s (81 k-points) on 4 vCPUs (AMD EPYC), summing to 2.6 min.", "r²SCAN+U single point, 2 runs (16 atoms, 108 k-points, spin-polarised, light settings): 17 to 20 s each on 16 vCPUs (AMD EPYC).", "r²SCAN+U search for the lowest filling of the orbitals, 8 runs (8 atoms, spin-polarised, light settings): from 8 s (36 k-points) to 1.7 min (25 k-points) on 4 vCPUs (AMD EPYC), summing to 4.7 min.", "r²SCAN+U single point, 18 runs (8 atoms): from 8 s (48 k-points, spin-polarised, light settings) to 36 s (6×6×6 k-mesh, spin-polarised, light settings) on 4 vCPUs (AMD EPYC), summing to 5.2 min.", "r²SCAN+U single point, 33 runs (spin-polarised): from 7 s (8 atoms, 200 k-points, light settings) to 21 s (16 atoms, 192 k-points) on 16 vCPUs (AMD EPYC), summing to 6.3 min.", "r²SCAN+U relaxation, 13 runs (8 atoms, spin-polarised): from 8 s (96 k-points, 2 steps) to 1.9 min (7×7×7 k-mesh, 28 steps) on 16 vCPUs (AMD EPYC), summing to 6.4 min.", "r²SCAN+U single point with band energies, 2 runs (8 atoms, 384 k-points, spin-polarised): 15 s (bands at 45 k-points) and 19 s (bands at 580 k-points) on 16 vCPUs (AMD EPYC).", "Together these used 4.5 vCPU-hours."]}}